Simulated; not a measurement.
{"formula": "SrIn3", "space_group": "P6_3/mmc", "property": "surface energy and work function", "of": {"face": "(1 0 -1 0)", "termination": "2 In, with In at 0.93 Å beneath it as cut"}, "method": {"name": "r²SCAN on a slab", "program": "dft", "known_error": "In our r²SCAN tests, work functions were 0.2 eV too low on average and up to 0.7 (37 faces of 16 crystals), and five elements' mean surface energies within 21% of measurement; compounds' are untested."}, "notes": ["The surface stress is rough: in our test on one face of a metal, it went from 0.8 to 1.9 N/m with the mesh and the thickness.", "The cut breaks 21.7 In–In (3.15 to 3.23 Å) and 10.9 Sr–In (3.64 Å) bonds per nm², for the two new faces together.", "The slab is bare and stoichiometric. A learned potential (PET-OMat) chose its cut and starting positions, from which r²SCAN relaxed it. A reconstruction may have been missed, and no other thickness was tried.", "The remaining notes are on the crystal's structure and ground state.", "A real form can lie above another if it is made at high pressure or temperature. DFT can also misrank two forms, as r²SCAN puts rutile above anatase, and hcp Co above bcc."], "structure": {"cell": {"a": 7.264, "c": 5.065}, "sites": [["Sr", "2c", "1/3", "2/3", 0.25], ["In", "6h", 0.8518, 0.7036, 0.25]], "relaxed_in": "r²SCAN", "starting_structure": "a calculated one from the Materials Project", "slab": {"atoms": 24, "thickness_A": 18.9, "surface_cell": {"a": 5.07, "b": 7.26, "gamma": 90.0}}}, "values": {"surface_energy_J_per_m2": 0.63, "work_function_eV": 3.93, "tensile_surface_stress_averaged_over_directions_N_per_m": -0.8, "outer_atoms_move_out_from_slab_middle_A": {"In": -0.51}}, "ground_state": {"method": "r²SCAN", "program": "dft", "energy_above_hull_meV_per_atom": 57, "magnetic_order": "none"}, "notes_on_the_results": {"notes": ["Another cut of this face gives 0.49 J/m².", "The remaining notes are on the crystal's structure and ground state.", "Another structure of this formula, one from Alexandria in space group Cmcm, lies 19 meV per atom below the crystal."]}, "run_times": {"this_property": ["The learned potential PET-OMat, first guess at the structure, which DFT may not use (8 atoms): 12 s on 4 vCPUs (AMD EPYC).", "The learned potential PET-OMat, screening and relaxations of candidate slabs, 3 runs (at most 112 atoms): from 23 s (1 face) to 2.9 min (11 faces) on 16 vCPUs, summing to 3.9 min.", "r²SCAN relaxation in a fixed cell, 4 runs (24 atoms, cell with vacuum): from 16 s (25 k-points, 4 steps) to 47 s (25 k-points, 8 steps) on 16 vCPUs (AMD EPYC), summing to 2.3 min.", "r²SCAN single point, 4 runs (24 atoms, cell with vacuum): from 17 s (64 k-points) to 47 s (88 k-points) on 16 vCPUs (AMD EPYC), summing to 2.4 min.", "r²SCAN single point, 3 runs (8 atoms): from 18 s (832 k-points) to 77 s (1,088 k-points) on 4 vCPUs (AMD EPYC), summing to 2.5 min.", "Together these used 2.5 vCPU-hours.", "These runs were for 4 cuts of its faces together."]}}